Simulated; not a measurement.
{"formula": "TaAu2Zn", "space_group": "P4/mmm", "property": "Bader charges", "method": {"name": "r²SCAN, with Bader's analysis of the density", "program": "our DFT code", "known_error": "In our tests on over 100 crystals, our DFT code's and VASP's mean charges of an element differed by 0.01 e in the median, and by about 0.3 e at most, in perchlorates, where our DFT code's match a calculation with all the electrons."}, "notes": ["A Bader charge is not an oxidation state: in a salt it's usually smaller, and in an alloy it also counts how the atoms share the space.", "Our own script averages the atoms' charges, and gives any maximum of the density on a bond between two like atoms of a non-metal or metalloid to those atoms.", "Electrons between the atoms, as in an electride, count as an atom's unless the density has a maximum there.", "The values leave out spin–orbit coupling."], "values": {"mean_charges_e": {"Ta": 1.17, "Au": -0.85, "Zn": 0.52}, "mean_basin_volumes_Å3": {"Ta": 14.5, "Au": 19.8, "Zn": 11.8}}, "structure": {"cell": {"a": 2.955, "c": 7.548}, "sites": [["Ta", "1a", 0, 0, 0], ["Au", "2h", 0.5, 0.5, 0.2622], ["Zn", "1b", 0, 0, 0.5]], "relaxed_in": "r²SCAN", "starting_structure": "a calculated one from the Alexandria database"}, "ground_state": {"method": "r²SCAN", "program": "our DFT code", "energy_above_hull_meV_per_atom": 58, "magnetic_order": "none"}, "run_times": {"this_property": ["Our DFT code, r²SCAN single point with Bader charges (4 atoms, 3,072 k-points): 23 s on 4 vCPUs (AMD EPYC)."]}}